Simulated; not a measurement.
{"step": "RuF5* + Si(CH3)3* → RuF4* + SiF(CH3)3*", "face": "Ru(0001)", "about": "Part of a network of reactions for the thermal atomic layer deposition of Ru on itself. The slab was cut from the crystal at rev-vdW-DF2's lattice (a = 2.711, c = 4.276 Å), and is 6.4 Å thick, with its lowest 50% of atoms held. In rev-vdW-DF2's tests of this slab with Cl, CO and an adatom, a finer k-mesh than the energies' moved an energy of adsorption by up to 0.01 eV (0.5%), a wider cell (where the site was the same) by 0.01 eV (0.6%), and more held layers by 0.07 eV (3.3%), where the percentages are of those energies' mean size.", "method": "Plane-wave PAW DFT in our DFT code. rev-vdW-DF2 made the structures and vibrations, from starts that learned potentials proposed, and r²SCAN+rVV10, optB88-vdW and RPBE are single points on those structures. optB88-vdW is close kin to rev-vdW-DF2, so their agreement shows little, and RPBE has no dispersion, so it binds large fragments too weakly. A star marks what is adsorbed. Each fragment is alone in its cell on a clean face, where a film that grows is crowded and rough. Energies are electronic, with no zero-point energy unless they say so. The slab is Ru100, with its lowest 50 atoms held, in a cell of 1.59 nm² by 25 Å, with a dipole correction. Its k-mesh is 2×2 shifted for structures and 3×3 shifted for energies, which are extrapolated from a Gaussian smearing of 0.2 eV. Each energy had a search for lower electronic states. rev-vdW-DF2's also tested for a magnet, and the other methods have spin only where it found one. Wavenumbers are with the slab held still, so by the reduced mass the stretch of a bond to one of its atoms is too low, by up to about half where that atom is much the lighter. Reactants and products are each at their lowest found, and apart, from runs that aren't among those timed here. For a metal complex that any cycle doses, a whole silane, H2, O2, O3 and N2O, that is only among the forms in which it lands from the gas. Atoms count as bonded within 1.22 times the sum of their covalent radii plus 0.1 Å, and hollows of different stacking aren't told apart.", "search": "The learned potential PET-MAD began 18 scans and 40 guesses with the bonds half made, and refined the lowest, which it also tried at 24 other places. Another learned potential climbed from 32 copies of the lowest tops. DFT tried 1 of the lowest paths, and a lower one may exist. Moves between sites and conformers are taken to be faster than the step. One calculator jumped between all these structures, which is the likely cause of any warning on its trajectory's energy.", "known_errors": ["Against 15 barriers of small molecules on Ru, Rh, Ir and NiAl, derived from measurements (three are those of functionals that match molecular beams, one of them RPBE), the mean absolute error was 0.41 eV (46% of the mean size) in rev-vdW-DF2, 0.50 (55%) in r²SCAN+rVV10, 0.35 (39%) in optB88-vdW and 0.16 (18%) in RPBE. On average rev-vdW-DF2 put the 7 from the gas 0.56 eV (77%) too low, the 5 splittings on the surface 0.29 eV (31%) too low and the 3 recombinations 0.28 eV (22%) too high. In rev-vdW-DF2, 29 differences between them of over 0.2 eV (0.87 on average) were 58% off, and 86% had the right sign. So rev-vdW-DF2 missed our pass mark (0.2 eV and 25%, with differences under 50% off and 85% right in sign). RPBE met it. Trends between faces are barely tested. No measured case had a halogen, a precursor or a large ligand, or was on Mo or a silicide.", "In all 26 whole reactions that were checked against tabulated enthalpies (of metal halides, carbonyls and RuO₄), all four methods put the way from the gaseous precursor to the film too far uphill, by a mean 1.6 to 1.9 eV a molecule (47% to 57% of the mean size). Their spread doesn't show this error, and how it's shared among the steps is unknown.", "A random 162 steps were searched again on PET-MAD alone, about three times as hard and from another seed. In rev-vdW-DF2 its top was over 0.1 eV lower (about 14% of a typical barrier) in 24, and that much higher in 11. Only 10 of the lower ones were converged saddles that lead to the products, and those were at most 0.5 eV lower.", "As a test of the program alone, VASP made r²SCAN+rVV10 single points on the same structures for 1099 steps of smaller fragments without spin. Its barriers differed from our DFT code's by a mean 0.004 eV (0.6% of their mean size), and by at most 0.03."], "outcome": "The top is a saddle that was converged on DFT's forces, with a negative curvature along its mode. DFT relaxations from its two sides gave the structures before and after it. Those could stop at 0.05 eV/Å, so either may be a shelf and no true minimum.", "top_above_the_reactants_eV": {"rev-vdW-DF2": 0.48, "r²SCAN+rVV10": 0.55, "optB88-vdW": 0.4, "RPBE": 0.68, "range": "0.28 eV, 53% of their mean size (0.15 eV without RPBE)"}, "reaction_energy_eV": {"rev-vdW-DF2": -0.61, "r²SCAN+rVV10": -0.48, "optB88-vdW": -0.9, "RPBE": -1.18, "range": "0.70 eV, 88% of their mean size (0.42 eV without RPBE)", "signs": "agree"}, "rates": {"about": "By transition-state theory, at kT/h over the highest in free energy of the top and the two sides, with no tunnelling, diffusion or count of equivalent paths. Where two fragments meet, a constant is per site, and is to be multiplied by both coverages. The adsorbate's atoms vibrate harmonically on a rigid slab, with imaginary modes and those under 50 cm⁻¹ raised to that, which understates the entropy of what is loosely bound.", "°C": [200, 300, 400], "forward": {"rev-vdW-DF2_zero_point_change_to_the_top_eV": -0.01, "rev-vdW-DF2_prefactor_over_the_top_at_300_°C_per_s": "4.8e+12", "log10_rate_constant_per_s": {"rev-vdW-DF2": [7.6, 8.5, 9.2], "r²SCAN+rVV10": [6.9, 7.9, 8.7], "optB88-vdW": [8.5, 9.3, 9.8], "RPBE": [5.5, 6.8, 7.7], "range": [3.0, 2.5, 2.1], "range_without_RPBE": [1.6, 1.4, 1.1]}}, "backward": {"rev-vdW-DF2_zero_point_change_to_the_top_eV": -0.04, "rev-vdW-DF2_prefactor_over_the_top_at_300_°C_per_s": "5.1e+10", "log10_rate_constant_per_s": {"rev-vdW-DF2": [-0.5, 1.4, 2.8], "r²SCAN+rVV10": [0.2, 2.0, 3.3], "optB88-vdW": [-2.7, -0.4, 1.3], "RPBE": [-8.7, -5.4, -3.0], "range": [8.9, 7.4, 6.3], "range_without_RPBE": [2.9, 2.4, 2.0]}}}, "in_rev-vdW-DF2": {"apart": {"RuF5*": "Ru to 3 Ru; F to 1 Ru (×4)", "Si(CH3)3*": "C to 1 Ru (×2); Si to 3 Ru", "RuF4*": "Ru to 1 Ru; F to 1 Ru (×4)", "SiF(CH3)3*": "no bond to the slab"}, "along_the_path": {"before": {"eV_against_the_top_on_the_structures_mesh": -0.74, "parting_Ru1–F3_Å": 2.09, "forming_F3–Si11_Å": 3.46, "bonded": "Ru to 3 Ru; F to 1 Ru (×4); C to 1 Ru (×2); Si to 3 Ru"}, "top": {"eV_against_the_top_on_the_structures_mesh": 0.0, "parting_Ru1–F3_Å": 2.06, "forming_F3–Si11_Å": 2.51, "bonded": "Ru to 3 Ru; F to 1 Ru (×4); Si to 3 Ru"}, "after": {"eV_against_the_top_on_the_structures_mesh": -1.77, "parting_Ru1–F3_Å": 3.36, "forming_F3–Si11_Å": 1.7, "bonded": "Ru to 3 Ru; F to 3 Ru; F to 1 Ru (×3); C to 2 Ru; H to 1 Ru; Si to 2 Ru"}}, "at_the_top": {"bonds_to_the_slab_Å": {"Ru1–Ru(s)": [2.52, 2.61, 2.72], "F2–Ru(s)": [2.1], "F3–Ru(s)": [2.29], "F5–Ru(s)": [2.17], "F6–Ru(s)": [2.11], "Si11–Ru(s)": [2.43, 2.79, 3.0]}, "own_bonds_Å": {"Ru1–F2": 2.0, "Ru1–F3": 2.06, "Ru1–F4": 1.91, "Ru1–F5": 2.11, "Ru1–F6": 2.0, "C7–Si11": 1.98, "Si11–C12": 1.9, "Si11–C16": 1.88}, "bader_charge_e": -1.33, "bader_charges_e": {"Ru1": 1.36, "F2": -0.58, "F3": -0.66, "F4": -0.56, "F5": -0.63, "F6": -0.59, "C7": -0.64, "Si11": 2.12, "C12": -0.72, "C16": -0.7}, "work_function_eV": {"clean": 5.29, "with_it": 5.44}, "d_band_centre_of_the_bonded_atoms_when_clean_eV": -1.46, "largest_move_of_a_slab_atom_Å": 0.12, "wavenumbers_cm-1": "102i 40 59 69 79 99 117 129 143 154 159 166 183 183 202 210 223 251 256 270 277 295 304 319 328 352 411 465 473 491 570 576 623 675 698 731 770 795 818 1170 1235 1276 1307 1349 1367 1389 1393 1409 2590 2797 2887 2927 2952 2998 3026 3033 3059", "structure_Å": "Ru1 0.00 0.00 2.03; F2 -0.40 1.96 2.12; F3 0.12 -2.06 2.07; F4 0.24 -0.13 3.92; F5 1.94 0.83 2.03; F6 -1.92 -0.57 2.14; C7 1.53 -6.30 2.56; H8 1.93 -6.04 3.56; H9 2.40 -6.79 2.08; H10 0.71 -7.02 2.69; Si11 0.92 -4.44 2.25; C12 2.40 -3.37 2.80; H13 2.06 -2.68 3.58; H14 2.86 -2.65 2.05; H15 3.23 -3.99 3.16; C16 -0.51 -4.42 3.47; H17 -1.09 -3.49 3.44; H18 -1.18 -5.27 3.27; H19 -0.10 -4.53 4.49; Ru(s) -1.69 -0.79 0.05; Ru(s) 1.18 -0.82 -0.04; Ru(s) -0.28 1.67 0.04; Ru(s) -0.25 -3.14 0.08; Ru(s) 2.46 1.54 0.05; Ru(s) 1.09 -5.51 0.08; Ru(s) 2.48 -3.13 0.05"}}, "notes": ["SiF(CH3)3* is taken as it lands from the gas, with no full bond from its Si to the slab. A form with one may be much lower, and may be the one in which it lands on another face.", "Whatever has over nine atoms other than H is in a wider cell than the rest. Each energy is taken against its own cell's clean slab.", "Past the top further bonds part, to give RuF3* + SiF(CH3)2* + CH3* + F*, so the path doesn't end at the equation's products, and any backward rate follows only from detailed balance."], "notes_on_the_results": {"doubts": ["The minimum just before the top, with the reactants side by side, lies 0.26 eV below them apart, so the barrier from there is that much higher."]}, "run_times": ["a search for a fragment's poses with the learned potential PET-MAD (106 atoms): 1,341 s on 16 vCPUs (Intel Xeon).", "a search for a step's saddles with the learned potential PET-MAD (119 atoms): 4,689 s on 16 vCPUs (Intel Xeon).", "rev-vdW-DF2 search for a saddle and its ends in our DFT code, with the learned potential PET-MAD choosing the steps (119 atoms): 2,026 s on 16 vCPUs (AMD EPYC).", "rev-vdW-DF2 relaxation of a slab in our DFT code (100 atoms): 82 s on 16 vCPUs (AMD EPYC).", "rev-vdW-DF2 single point on a slab in our DFT code, with a search for lower electronic states, 2 runs (100 atoms): 47 to 779 s each on 16 vCPUs (AMD EPYC).", "r²SCAN+rVV10 single point on a slab in our DFT code, with a search for lower electronic states, 2 runs (100 to 119 atoms): 266 to 1,230 s each on 16 vCPUs (AMD EPYC, Intel Xeon).", "optB88-vdW single point on a slab in our DFT code, with a search for lower electronic states, 2 runs (100 to 119 atoms): 78 to 126 s each on 16 vCPUs (AMD EPYC).", "RPBE single point on a slab in our DFT code, with a search for lower electronic states, 2 runs (100 to 119 atoms): 54 to 101 s each on 16 vCPUs (AMD EPYC).", "searches for saddles and their ends with a learned potential, and not DFT (119 atoms): 30 s on one shared H100.", "a run of our DFT code that needed more memory (119 atoms): 977 s on 16 vCPUs (AMD EPYC).", "rev-vdW-DF2 single point on a slab in our DFT code, with a search for lower electronic states (119 atoms): 439 s on 32 vCPUs (AMD EPYC).", "rev-vdW-DF2 force constants of an adsorbate by finite differences in our DFT code, 4 runs (119 atoms): 875 to 3,966 s each on 16 vCPUs (AMD EPYC, Intel Xeon)."]}